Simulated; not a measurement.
{"formula": "Y12Co6Pt", "space_group": "Im-3", "property": "electric field gradients and quadrupole couplings", "method": {"name": "r²SCAN", "program": "dft", "known_error": "In our tests on 74 crystals, none a known magnet or with a U, 83 quadrupole couplings lay typically 10% from the measured ones, but small ones can be far off, and in four salts with nearly degenerate d orbitals Fe's Mössbauer splittings were mostly 1.6 to 3 times too large."}, "notes": ["The gradients are for atoms at rest. Vzz is the tensor's principal value of largest size. A coupling is the size of eQVzz/h, for the isotope's tabulated quadrupole moment Q (Stone, IAEA, INDC(NDS)-0833, 2021).", "Spin–orbit coupling is left out, which can move the gradients at and beside Pt. In our tests it moved some heavy elements' by next to nothing, and Bi's in Bi₂Se₃ by over half.", "The gradients are those of the magnetic state, whose order, uneven filling of the orbitals or slight distortion can give a site a gradient or an asymmetry that the structure's symmetry forbids. Where it makes a site's atoms differ, the largest is given. An NQR line leaves out the hyperfine field of that order, which would split it.", "The remaining notes are on the crystal's structure and ground state.", "r²SCAN puts the magnetic metals Cr, Fe and Co too low in energy beside many of their compounds, so one that has been made can seem unstable, most of all where that element is among its competing phases.", "r²SCAN can give a metal moments that are too large, or that the real one lacks, and can choose the wrong order."], "caution": "Some of these results are doubtful; see the notes after them.", "structure": {"cell": {"a": 9.599}, "sites": [["Y", "24g", 0, 0.1905, 0.2974], ["Co", "12e", 0.1126, 0, 0.5], ["Pt", "2a", 0, 0, 0]], "relaxed_in": "r²SCAN", "starting_structure": "a calculated one from the Alexandria database"}, "values": {"sites": {"Y": {"Vzz_1e21_V_per_m2": -4.29, "asymmetry": 0.67}, "Co": {"Vzz_1e21_V_per_m2": 5.08, "asymmetry": 0.68, "Vzz_axis": "along ⟨100⟩ (towards a neighbouring Co)", "isotope": "59Co", "quadrupole_coupling_size_MHz": 51.6, "highest_NQR_line_MHz": 10.5}, "Pt": {"Vzz_1e21_V_per_m2": 0.0}}}, "ground_state": {"method": "r²SCAN", "program": "dft", "energy_above_hull_meV_per_atom": 81, "magnetic_order": "ferrimagnetic", "kind_of_order_is_decided_in_this_method": false}, "notes_on_the_results": {"notes": ["By Löwdin's projections, Co's d orbitals hold 7.96 electrons, and dxy + dx²−y² − (dxz + dyz)/2 − dz² is +0.17, with z along the axis of Vzz. These counts move charge from anions to cations, so they compare only between sites with like neighbours, and to about 0.03 electron. A positive imbalance makes Vzz more positive, but uneven p orbitals, which aren't counted, often outweigh it.", "At Y, a coarser mesh of k-points may change the gradient by up to a quarter, or by 0.04 × 10²¹ V/m² where it is small.", "The remaining notes are on the crystal's structure and ground state.", "The magnetic order is undecided, since the lowest states are too close to rank with confidence."]}, "run_times": {"this_property": ["r²SCAN single point with electric field gradients, 2 runs (19 atoms, spin-polarised): 32 s (6×6×6 k-mesh) and 48 s (8×8×8 k-mesh) on 16 vCPUs (AMD EPYC).", "r²SCAN single point (19 atoms, 6×6×6 k-mesh, spin-polarised): 32 s on 16 vCPUs (AMD EPYC).", "Together these used 30 vCPU-minutes."]}}